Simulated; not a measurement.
{"formula": "Ti9InAl2", "space_group": "P4/mmm", "property": "a calculation that gave no result", "of": {"calculation": "magnetocrystalline anisotropy", "settings": {"functional": "r2SCAN", "self-consistent": false}}, "method": {"name": "magnetocrystalline anisotropy, for the crystal as relaxed in r²SCAN", "program": "dft"}, "notes": ["The remaining notes are on the crystal's structure and ground state.", "r²SCAN can give a metal moments that are too large, or that the real one lacks, and can choose the wrong order."], "caution": "The crystal's structure or ground state is in some doubt; see the notes after the results.", "structure": {"cell": {"a": 4.1, "c": 12.221}, "sites": [["Ti", "1a", 0, 0, 0], ["Ti", "2e", 0, 0.5, 0.5], ["Ti", "2g", 0, 0, 0.3366], ["Ti", "4i", 0, 0.5, 0.1749], ["In", "1c", 0.5, 0.5, 0], ["Al", "2h", 0.5, 0.5, 0.336]], "relaxed_in": "r²SCAN", "starting_structure": "a calculated one from the Alexandria database"}, "ground_state": {"method": "r²SCAN", "program": "dft", "energy_above_hull_meV_per_atom": 29, "magnetic_order": "antiferromagnetic", "kind_of_order_is_decided_in_this_method": false}, "notes_on_the_results": {"notes": ["The anisotropy is not settled, since the spins' response to spin–orbit coupling could not be solved.", "The remaining notes are on the crystal's structure and ground state.", "The magnetic order is undecided, since the lowest states are too close to rank with confidence."]}, "run_times": {"this_calculation": ["r²SCAN single point with force-theorem magnetic anisotropy, stopped by an error (12 atoms, 243 k-points, spin-polarised): 58 s on 16 vCPUs (AMD EPYC)."]}}